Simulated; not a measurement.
{"formula": "HfFeRhSn", "space_group": "F-43m", "property": "relaxed structure and formation energy", "method": {"name": "r²SCAN", "program": "dft", "known_error": "On magnetic metals in our tests, it missed measured formation enthalpies by 0.08 eV per atom and volumes by 2% on average. Its competing phases and elements may have used any of our builds. Put on one zero, their energies agreed within 0.13 meV per atom in nine of ten, but about one magnetic run in fifty ended in another state."}, "notes": ["A learned potential took the relaxation's first steps, and DFT finished it. No distortion of lower symmetry was looked for, except any that an order of spins or orbitals brings, so the crystal may be unstable against one.", "The values with spin–orbit coupling rest on a further run, with no atom moved and the spins started along c. All the others leave it out.", "The hull is built from a list of measured and predicted phases of these elements, in the same method. Most of those were relaxed by a learned potential and then loosely by DFT, which in a few left the potential's cell as it was.", "In our tests the cohesive energies of 22 transition metals missed by 0.4 eV per atom on average, and a compound carries its elements' errors in proportion.", "The states at the Fermi level are averaged over about 0.1 eV.", "Our list of phases has no other structure of this formula, so none was compared.", "r²SCAN puts the magnetic metals Cr, Fe and Co too low in energy beside many of their compounds, so one that has been made can seem unstable, most of all where that element is among its competing phases. In our tests, the formation energies of CoSb, Co₂P, Zr₂Co, HfCo₂, FeGe, FeSi and Cr₃Si lay about 0.1 to 0.2 eV per atom above measured ones, but those of Pt's alloys with Cr or Fe (CrPt₃, FePt, FePt₃ and Fe₃Pt) lay about as far below. r²SCAN puts grey tin, the reference for Sn, about 0.1 eV per atom too far below white tin, the metal (against the real difference in Mehl et al., arXiv:2010.07168). So a metal's formation energy can be about 0.1 eV too high for each Sn atom, as our fit to measured intermetallics also finds, with a wide scatter. That changes its energy above the hull only where elemental Sn is a competing phase.", "r²SCAN can give a metal moments that are too large, or that the real one lacks, and can choose the wrong order."], "caution": "Some of these results are doubtful; see the notes after them.", "values": {"formation_energy_eV_per_atom": -0.504, "energy_above_hull_meV_per_atom": 76, "cohesive_energy_eV_per_atom": 5.44, "band_gap_eV": 0.0, "states_at_fermi_level_per_eV_per_atom": 0.36, "unenhanced_sommerfeld_coefficient_mJ_per_K2_per_mol_of_atoms": 0.84, "density_g_per_cm3": 11.69, "volume_Å3_per_atom": 16.2, "magnetic_order": "antiferromagnetic", "kind_of_order_is_decided_in_this_method": true, "net_moment_μB_per_formula_unit": 0.0, "formation_energy_with_spin_orbit_eV_per_atom": -0.505, "band_gap_with_spin_orbit_eV": 0.0, "states_at_fermi_level_with_spin_orbit_per_eV_per_atom": 0.36, "dimensions_of_bonding": 3, "is_polar": false, "nearest_neighbours_Å": {"Fe–Sn": 2.76, "Hf–Fe": 2.76, "Hf–Rh": 2.76}, "neighbours": {"Hf": "4 Fe at 2.76 Å, 4 Rh at 2.76 Å and 6 Sn at 3.19 Å", "Fe": "4 Hf at 2.76 Å, 4 Sn at 2.76 Å and 6 Rh at 3.19 Å", "Rh": "4 Hf at 2.76 Å, 4 Sn at 2.76 Å and 6 Fe at 3.19 Å", "Sn": "4 Fe at 2.76 Å, 4 Rh at 2.76 Å and 6 Hf at 3.19 Å"}, "lowest_mixture_of_other_formulas": [{"formula": "HfRhSn", "space_group": "P-62c", "share_of_atoms": 0.75, "formation_energy_eV_per_atom": -0.773, "structure_is_from": "the Materials Project"}, {"formula": "Fe", "share_of_atoms": 0.25}], "energy_above_that_mixture_meV_per_atom": 76}, "structure": {"cell": {"a": 6.376}, "sites": [["Hf", "4a", 0, 0, 0], ["Fe", "4c", 0.25, 0.25, 0.25], ["Rh", "4d", 0.75, 0.75, 0.75], ["Sn", "4b", 0.5, 0.5, 0.5]], "relaxed_in": "r²SCAN", "before_relaxation": {"source": "a calculated one from the Open Quantum Materials Database", "space_group": "F-43m", "cell": {"a": 6.381}, "sites": [["Hf", "4a", 0, 0, 0], ["Fe", "4c", 0.25, 0.25, 0.25], ["Rh", "4d", 0.75, 0.75, 0.75], ["Sn", "4b", 0.5, 0.5, 0.5]]}}, "notes_on_the_results": {"notes": ["The formation energy is relative to hcp Hf, ferromagnetic bcc Fe, fcc Rh and grey Sn.", "In its magnetic order, a distortion strains the crystal by up to 0.2%, which is averaged out in the structure that is given."]}, "run_times": {"relaxation_and_ground_state": ["The learned potential PET-OMat, first guess at the structure, which DFT may not use (4 atoms): 12 s on 4 vCPUs (AMD EPYC).", "r²SCAN single point, 13 runs: from 5 s (4 atoms, 5×5×5 k-mesh, spin-polarised) to 35 s (8 atoms, 432 k-points, spin-polarised, light settings) on 4 vCPUs (AMD EPYC), summing to 3.6 min.", "r²SCAN single point (16 atoms, 216 k-points, spin-polarised, light settings): 22 s on 16 vCPUs (AMD EPYC).", "r²SCAN relaxation, 2 runs (4 atoms, spin-polarised, 5 steps): 11 s (8×8×8 k-mesh) and 13 s (9×9×9 k-mesh) on 4 vCPUs (AMD EPYC).", "r²SCAN relaxation, 3 runs (spin-polarised): from 14 s (4 atoms, 15×15×15 k-mesh, 4 steps) to 15 s (8 atoms, 256 k-points, 4 steps) on 16 vCPUs (AMD EPYC), summing to 43 s.", "r²SCAN single point with band energies (8 atoms, 640 k-points, bands at 186 k-points, spin-polarised): 25 s on 16 vCPUs (AMD EPYC).", "r²SCAN single point with density of states (8 atoms, 245 k-points, 1,960-point k-mesh for the density of states, spin-polarised): 33 s on 16 vCPUs (Intel Xeon).", "r²SCAN+SOC single point with density of states (8 atoms, 245 k-points, 1,960-point k-mesh for the density of states): 44 s on 16 vCPUs (AMD EPYC).", "Together these used 61 vCPU-minutes."]}}